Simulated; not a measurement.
{"subject": "InGaZnO₄ with La on 6.25% of the Ga sites (7.7×10²⁰ cm⁻³)", "series": ["Dopants on 6.25% of the Ga sites of InGaZnO₄ (7.7×10²⁰ cm⁻³)", "La on Ga in InGaZnO₄"], "host": {"name": "InGaZnO₄", "space_group": "R3m", "conventional_vectors_ang": {"a": [-1.655, 2.867, 0.0], "b": [3.311, 0.0, 0.0], "c": [0.0, 0.0, -25.765]}, "about": "Its lattice was relaxed beforehand in our DFT code, with r²SCAN. It's a crystal with its Ga and Zn in separate layers. Real IGZO has those mixed, and in transistors is mostly amorphous.", "conduction_edge_at": "Γ", "valence_edge_at": "0.33 of the way from Γ to Z"}, "cell": {"about": "One neutral dopant in a periodic cell with the undoped lattice, so the dopants form an ordered array, all of them substitutional, with no pairs, clusters or compensating defects. It doesn't show whether so much can be dissolved, or how much of it would be active in a real sample. In particular, one neutral dopant can't form a negative DX centre by taking another's electron.", "formula": "Zn16In16Ga15O64La", "nearest_dopants_apart_ang": 11.5, "vectors_ang": [[-6.621, 3.823, 8.588], [6.621, 3.823, 8.588], [0.0, 7.646, -8.588]]}, "structure": {"method": "r²SCAN in VASP 6.6.1 (our patched build), on a k-mesh of 3×3×3, through Γ, with our own optimiser. PBEsol first relaxed 6 starts with no symmetry in a cell of 63 atoms: the dopant on its site, with its neighbours moved out or in, with a bond broken in either of two ways, and shaken. r²SCAN then relaxed the lowest few there, each with the symmetry that it nearly had, and the best once more with no symmetry and a bond stretched. The lowest, and up to three others that might be lower at this concentration, were then relaxed in this cell. A form with less symmetry is taken only if it's lower by about 0.03 eV. In r²SCAN, a dopant whose valence differs from the replaced atom's began with a moment, and unless one is given lost it, or was lower without it. A hybrid's own relaxation, which wasn't run, might trap a carrier that this leaves free.", "site": "Ga site, beside 5 O", "point_group": "3m", "keeps_the_site's_symmetry": true, "dopant's_move_ang": 0.09, "bonds_ang": ["O 2.237", "O 2.237", "O 2.237", "O 2.288", "O 2.313"], "the_replaced_atom's_bonds_ang": ["O 1.911", "O 1.911", "O 1.911", "O 1.954", "O 1.971"], "atoms_near_the_dopant_ang": ["La 0.000 0.000 0.000", "O -1.937 1.118 0.044", "O 0.000 -2.236 0.044", "O 1.937 1.118 0.044", "O 0.000 0.000 2.288", "O 0.000 0.000 -2.313", "Zn -1.738 1.003 -2.525", "Zn 0.000 -2.007 -2.525", "Zn 1.738 1.003 -2.525", "Ga 1.707 2.951 0.090", "Ga -1.702 -2.954 0.090", "Ga -1.707 2.951 0.090", "Ga -3.409 0.003 0.090", "Ga 1.702 -2.954 0.090", "Ga 3.409 0.003 0.090", "In -1.674 0.966 3.212", "In 0.000 -1.932 3.212", "In 1.673 0.966 3.212", "O 0.000 3.822 0.068", "O -3.310 -1.911 0.068", "O 3.310 -1.911 0.068", "O 1.657 2.901 -1.904", "O -1.684 -2.885 -1.904", "O -1.657 2.901 -1.904", "O -3.340 -0.016 -1.904", "O 1.683 -2.885 -1.904", "O 3.340 -0.016 -1.904", "O 1.636 2.873 2.056", "O -1.670 -2.853 2.056", "O -1.636 2.873 2.056", "O -3.306 -0.019 2.056", "O 1.669 -2.853 2.056", "O 3.306 -0.019 2.056"]}, "lattice_strain": {"method": "r²SCAN in VASP 6.6.1 (our patched build): the doped cell's stress, less the undoped cell's and corrected for the plane waves' cutoff and the forces left on its atoms, over the host's stiffness. This is the strain that would free the cell, to first order, averaged over the dopant's orientations. It includes the free carriers' own effect. The bands below are at the undoped lattice, and the gap's further change is the undoped host's under this strain, in r²SCAN.", "known_error": "Against measured lattices, for 17 dopants in Si, Ge, diamond, GaAs, GaSb and two oxides, the median error in the strain over the dopants' density was 0.25 Å³, or 9%, with every sign right, which passed our check. In those oxides, Nb's in SrTiO₃ was 1% too large, and Sn's in In₂O₃ 37% too small. It has no layered host.", "mean_linear_strain_percent": 0.496, "by_axis_percent": {"across c": 0.496, "along c": 0.494}, "linear_strain_over_the_dopants'_density_ang3": 6.46, "gap's_further_change_eV": -0.057}, "bands": {"method": "Each method is a self-consistent run in VASP 6.6.1 (our patched build) on the structure above, with a Gaussian smearing of 0.08 eV and no spin–orbit coupling. Our own script unfolds its orbitals by projecting them on the host's Bloch states. A doped cell's band edge is where most of the weight of the host's edge state has gone, so the dopant's own states may lie in the gap beyond it. Where the dopant splits degenerate states, an edge or valley is the mean of those that fold onto one k-point of the cell. Changes are from the same cell with no dopant, and an edge's own shift is against the mean potential at the cores of the host's atoms beyond the dopant's neighbours. A share on an atom is that of the weight within all the atoms' spheres. Carriers count as free where over half of their orbital (or 35%, if that gives a whole number of them) lies on the host's few states nearest the edge, or nearly all on its nearest dozen, and the edge itself holds some. Two filled orbitals that share one such state evenly count as one. The plane waves reach 430 eV, with the PAW files Ga_d_GW, In_d_GW, La_GW, O_GW and Zn_GW. The array folds host states near the conduction edge onto each other, and the dopant's self-consistent potential mixes them. The scattering potential is the root-mean-square matrix element between those that first become nearly level, about 1.09 eV from the edge and 0.60 Å⁻¹ apart, times the cell's volume. Where a second band is nearly level at the same wavevector, the mean includes the element with it too, which may be zero by symmetry. In the Born approximation the rate of scattering between them goes as its square. It isn't a mobility, and says nothing of scattering between other states. It's left out where the dopant mixes them strongly with further levels. Levels are from the doped cell's valence edge, and their ranges are over the k-points that were run. The dopant's own are the states with over a quarter of their weight on it, within the energies that were looked at.", "known_error": "For 11 isovalent dopants in tetrahedral hosts and In₂O₃, HSE06's change of gap, with the lattice free, always had the measured sign, and a median error of 0.02 eV, or 18% (15 to 34% in the meta-GGAs). It missed our check on the differences between one host's dopants. In our tests on F in ZnO and Al in Si, a cutoff of 620 eV with finer grids moved the meta-GGAs' change of gap, Fermi level and mass by at most 1%. For Al in 54 atoms of Si, a finer k-mesh moved HSE06's by 3%, 1% and under 1%. The array's shape matters. For 147 dopants in two shapes of cell, scaled to one concentration, r²SCAN's change of gap differed by a median of 0.012 eV (28% of it), and for one in ten by over 0.04 eV, or more than its own size. ", "r²SCAN, a meta-GGA": {"k_mesh": "3×3×3, through Γ", "spin": "It was run without spin.", "outcome": "It gives no free carriers.", "undoped_gap_eV": 1.746, "gap_change_eV": 0.081, "conduction_edge": {"shift_eV": 0.098, "weight_kept_percent": 93, "on_the_dopant_percent": 0.5}, "valence_edge": {"shift_eV": 0.018, "weight_kept_percent": 96, "on_the_dopant_percent": 0.1}, "gap_between_the_cell's_filled_and_empty_bands_at_the_k_points_run_eV": 1.826, "conduction_band_at_the_level_that_one_electron_for_each_dopant_would_reach": {"slope_over_the_undoped_band's": 0.98, "with_only_the_seven_nearest_put_down_to_the_array": 0.98, "with_the_array's_own_slowing": 0.97, "weight_kept_percent": 95, "on_the_dopant_percent": 0.8, "mostly_in_its_shell": "f", "on_the_replaced_atom_when_undoped_percent": 1.0}, "scattering_potential_for_electrons_eV_ang3": 45.0}, "TASK, a meta-GGA made for band gaps": {"k_mesh": "3×3×3, through Γ", "spin": "It was run without spin.", "outcome": "It gives no free carriers.", "undoped_gap_eV": 2.672, "gap_change_eV": 0.074, "conduction_edge": {"shift_eV": 0.093, "weight_kept_percent": 94, "on_the_dopant_percent": 0.5}, "valence_edge": {"shift_eV": 0.019, "weight_kept_percent": 96, "on_the_dopant_percent": 0.1}, "gap_between_the_cell's_filled_and_empty_bands_at_the_k_points_run_eV": 2.746, "conduction_band_at_the_level_that_one_electron_for_each_dopant_would_reach": {"slope_over_the_undoped_band's": 0.98, "with_only_the_seven_nearest_put_down_to_the_array": 0.98, "with_the_array's_own_slowing": 0.97, "weight_kept_percent": 95, "on_the_dopant_percent": 0.8, "mostly_in_its_shell": "f", "on_the_replaced_atom_when_undoped_percent": 1.1}, "scattering_potential_for_electrons_eV_ang3": 54.0, "dopant's_own_levels": [{"shell": "f", "lies": "in the conduction band", "mean_eV": 5.92, "range_eV": [5.81, 6.01], "filled_percent": 0, "on_the_dopant_percent": 39}], "energies_looked_at_eV": [-1.2, 6.2]}, "LAK, a meta-GGA made for gaps and bonding": {"k_mesh": "3×3×3, through Γ", "spin": "It was run without spin.", "outcome": "It gives no free carriers.", "undoped_gap_eV": 1.978, "gap_change_eV": 0.083, "conduction_edge": {"shift_eV": 0.099, "weight_kept_percent": 94, "on_the_dopant_percent": 0.5}, "valence_edge": {"shift_eV": 0.017, "weight_kept_percent": 96, "on_the_dopant_percent": 0.1}, "gap_between_the_cell's_filled_and_empty_bands_at_the_k_points_run_eV": 2.06, "conduction_band_at_the_level_that_one_electron_for_each_dopant_would_reach": {"slope_over_the_undoped_band's": 0.98, "with_only_the_seven_nearest_put_down_to_the_array": 0.97, "with_the_array's_own_slowing": 0.97, "weight_kept_percent": 95, "on_the_dopant_percent": 0.9, "mostly_in_its_shell": "f", "on_the_replaced_atom_when_undoped_percent": 1.0}, "scattering_potential_for_electrons_eV_ang3": 44.0}, "no_result": {"HSE06": "It wasn't run in this cell."}, "agreement": "The methods agree on the number of free carriers. At the undoped lattice the gap widens in r²SCAN, TASK and LAK."}, "run_times": ["PBEsol relaxation of a doped cell in VASP, 6 runs (63 atoms): 348 to 1,175 s each on 8 vCPUs (AMD EPYC, Intel Xeon).", "r²SCAN relaxation of a doped cell in VASP, 3 runs (63 to 112 atoms): 3,128 to 7,311 s each on 32 vCPUs (AMD EPYC, Intel Xeon).", "r²SCAN bands of the doped cell in VASP (112 atoms): 1,825 s on 32 vCPUs (AMD EPYC).", "r²SCAN bands of the undoped cell in VASP (112 atoms): 1,329 s on 32 vCPUs (Intel Xeon).", "TASK bands of the doped cell in VASP (112 atoms): 2,493 s on 32 vCPUs (AMD EPYC).", "TASK bands of the undoped cell in VASP (112 atoms): 3,031 s on 32 vCPUs (AMD EPYC).", "LAK bands of the doped cell in VASP (112 atoms): 2,687 s on 32 vCPUs (AMD EPYC).", "LAK bands of the undoped cell in VASP (112 atoms): 1,080 s on 32 vCPUs (Intel Xeon).", "r²SCAN stress of the doped cell in VASP (112 atoms): 2,986 s on 32 vCPUs (AMD EPYC).", "r²SCAN stress of the undoped cell in VASP (112 atoms): 1,818 s on 32 vCPUs (AMD EPYC)."]}